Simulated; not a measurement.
{"material": "amorphous SiO₂/largely crystalline HfO₂ with an oxide layer of 75% Al and 25% Pb", "family": "dipole layers between amorphous silica and largely crystalline hafnia", "design": {"dopant": "Pb", "codopant": "Al", "share": 75}, "added_cations_1e14_per_cm2": {"Al": 5.44, "Pb": 1.81}, "method": "Learned potentials made this structure. NEP89 quenched the two films, and PET-MAD relaxed them, and then, with every mass set to 25 u, melted the middle of the stack at 5000 K, held it at 3200 K for 4.5 ps, cooled it to 1400 K in 9 ps and then to 100 K, and relaxed it. r²SCAN at 500 eV (PAW, Γ point, dipole correction) then relaxed it for up to 12 steps, towards 0.12 eV/Å. Atoms tagged 0 stayed where the potentials put them, and those tagged 2 moved as one body. The undoped stacks' and crystalline oxides' values were calculated beforehand in the DFT code, with the same PAW files. A threshold shift is the vacuum step of a blank, which is the same stack with a layer of HfO₂, less this stack's.", "check_against_measurements": "This method missed its check: for six elements, differences between mean shifts were 0.32 V off, where 0.25 was allowed and predicting no change gives 0.44. That supports a large change's direction, and not its size. The other quantities are unchecked. Measured with Al alone, in other stacks: +40 mV for each 10¹⁴/cm² (Suarez-Segovia et al., IEEE Electron Device Letters), and +0.12 V for 0.56 nm of its oxide (Zheng et al., IEEE Transactions on Electron Devices, 2022). No measured shift was compared for Pb.", "limits": "There is no silicon channel, gate metal or fixed charge, and the layer was put at the interface by hand. The potentials have no explicit long-range electrostatics. PET-MAD's energies favour large dipoles more than r²SCAN's do, so it probably exaggerates differences between layers. The slab's free faces can set its gap. The melt's height is fixed by an assumed volume for each oxide, which the added thickness mostly repeats.", "note": "This is one small glass. Its step scatters from glass to glass by 0.6 to 1.2 V, depending on the layer, so only the mean of many is a prediction. A state's shares are as the DFT code divides it among the atoms, and another division would give other shares.", "zero_of_the_shifts": "The blank only adds HfO₂ to HfO₂, which should shift nothing, yet its vacuum step lies 0.26 ± 0.05 V from that of the stack with no layer, for an unknown cause. So the zero of these shifts is unsure by about that much, and those from the blank were mostly more negative than the measured ones. This layer's mean shift is negative from the blank and positive from the stack with no layer, so the calculation doesn't show which way it moves a threshold.", "threshold_shift_of_all_cells_V": {"mean": -0.208, "standard_error": 0.081, "cells": 128, "mean_from_the_stack_with_no_layer": 0.057}, "r2SCAN": {"vacuum_step_hafnia_less_silica_eV": -1.258, "slab_gap_eV": 3.785, "highest_filled_state_shares": {"O": 0.83, "Si": 0.03, "Hf": 0.0, "Al": 0.01, "Pb": 0.13}, "lowest_empty_state_shares": {"O": 0.39, "Si": 0.0, "Hf": 0.6, "Al": 0.0, "Pb": 0.0}, "threshold_shift_V": -0.567, "largest_force_left_eV_per_angstrom": 0.053, "dopants": {"Al": {"effective_coordination_number": 3.73, "oxygen_bond_angstrom": 1.777, "share_of_its_oxygens_on_Si": 0.32, "share_of_its_oxygens_on_Hf": 0.58}, "Pb": {"effective_coordination_number": 2.4, "oxygen_bond_angstrom": 2.245, "share_of_its_oxygens_on_Si": 0.6, "share_of_its_oxygens_on_Hf": 0.2}}, "Si_O_Si_bridges": 42, "oxygens_on_one_Si": 12, "O_O_bonds": 0}, "structure_from_the_learned_potentials": {"cell_angstrom": [10.5, 10.5, 29.0], "elements": "O Si O O O O O O Si Si O O O Si O O O Si O O Si O O O Si Si O Si Si Si Si O O O O O O Si Si O Si O Si O O O O O Si Si O O O Si O O O Si O O Si O Si O O Si Si O O O O O Hf O O O Hf O O O O O O O O O Hf O Hf O O O O O O O Hf O O O O O Hf O Hf O O O Hf O Hf Hf Hf O O O Hf O Hf Hf O O O Hf Hf O Hf O Hf O O Hf O O O Hf O Hf Hf Hf O Hf O O O Al Al Al O O O O Al O O O O Pb Al Pb Al O O", "tags": "1100001100011111010100011011000110001000100101011100010010010101011010002121112222112222121221221112211112122222121211112112212221221111121221111111111111111111111", "positions_angstrom": [[9.166, 4.322, 12.582], [0.786, 1.162, 9.464], [7.84, 9.416, 5.788], [8.157, 5.403, 7.577], [1.144, 0.239, 6.035], [3.814, 4.537, 5.775], [7.382, 8.69, 10.096], [6.998, 0.899, 9.714], [5.002, 1.686, 6.31], [2.759, 5.348, 6.738], [5.724, 2.92, 5.564], [5.219, 1.553, 12.294], [5.155, 9.901, 10.553], [4.954, 10.452, 12.075], [6.932, 4.917, 11.542], [6.258, 0.61, 15.799], [7.448, 3.324, 9.086], [8.533, 5.249, 11.474], [1.737, 1.59, 8.157], [3.415, 10.207, 12.349], [8.158, 5.497, 5.95], [0.932, 2.723, 5.837], [3.029, 6.828, 6.156], [9.161, 5.035, 9.968], [8.587, 8.311, 11.131], [9.995, 9.21, 8.84], [9.936, 8.41, 10.218], [1.321, 3.153, 11.592], [6.322, 9.556, 6.354], [4.019, 7.942, 6.772], [8.679, 4.283, 8.628], [4.977, 5.805, 10.197], [8.598, 6.835, 11.73], [1.177, 5.092, 6.637], [6.14, 9.698, 7.972], [0.122, 8.522, 5.792], [2.846, 2.503, 11.408], [4.744, 5.787, 8.634], [5.435, 4.437, 6.019], [9.903, 0.354, 8.89], [5.431, 5.507, 11.737], [5.652, 0.36, 5.694], [0.051, 3.935, 6.414], [4.646, 4.203, 12.331], [9.838, 3.474, 7.809], [5.138, 2.883, 10.13], [8.956, 8.503, 7.828], [1.431, 0.11, 10.563], [1.906, 9.755, 11.892], [6.266, 2.249, 9.179], [4.578, 7.365, 8.208], [5.369, 8.294, 5.94], [9.338, 4.465, 5.461], [2.877, 1.482, 17.016], [8.583, 6.984, 5.55], [2.973, 9.179, 6.681], [0.488, 2.515, 10.286], [1.333, 9.26, 6.638], [5.412, 1.902, 7.855], [1.428, 4.738, 11.562], [9.041, 8.372, 6.206], [5.991, 9.653, 13.136], [1.845, 1.586, 6.537], [8.676, 9.339, 12.294], [5.596, 4.886, 7.581], [4.396, 2.792, 11.562], [6.433, 9.88, 9.552], [3.397, 1.702, 6.127], [1.149, 10.249, 13.32], [3.217, 5.222, 8.32], [0.969, 8.95, 8.195], [6.674, 5.241, 5.32], [6.465, 7.791, 23.253], [9.308, 9.924, 20.056], [10.422, 6.052, 23.627], [1.397, 5.73, 19.739], [6.341, 2.351, 16.825], [1.848, 8.183, 11.739], [2.363, 9.549, 23.674], [5.168, 9.54, 23.623], [2.682, 4.293, 21.85], [10.462, 4.304, 21.664], [7.957, 5.573, 17.499], [10.033, 4.23, 18.453], [2.364, 6.043, 23.668], [7.938, 0.794, 21.863], [6.464, 0.792, 23.25], [7.61, 9.545, 23.68], [5.26, 7.541, 19.606], [10.469, 0.795, 21.667], [8.681, 1.152, 13.367], [10.414, 2.556, 23.618], [2.688, 0.794, 21.859], [3.655, 8.598, 14.517], [5.219, 7.785, 21.665], [7.94, 7.798, 21.869], [0.898, 0.479, 19.722], [6.19, 7.558, 15.248], [2.883, 0.585, 15.706], [5.211, 4.29, 21.657], [2.358, 2.548, 23.669], [9.992, 4.42, 15.887], [4.838, 4.448, 19.414], [4.678, 5.396, 17.647], [6.202, 5.921, 16.588], [10.47, 7.81, 21.674], [5.963, 7.942, 17.783], [7.934, 4.3, 21.857], [3.802, 6.042, 22.14], [7.605, 2.545, 23.669], [9.052, 6.048, 22.153], [1.214, 4.297, 23.247], [0.372, 7.358, 19.542], [5.217, 0.787, 21.662], [1.391, 9.062, 19.637], [5.167, 6.036, 23.619], [8.348, 0.787, 18.963], [10.286, 7.142, 17.653], [4.546, 0.824, 19.365], [9.945, 9.902, 16.34], [5.163, 2.543, 23.616], [1.805, 2.677, 16.959], [6.438, 5.808, 19.781], [1.22, 7.798, 23.257], [1.215, 0.797, 23.252], [3.909, 6.19, 20.04], [3.804, 9.544, 22.146], [7.61, 6.041, 23.678], [9.048, 2.549, 22.144], [8.332, 9.412, 15.074], [10.42, 9.556, 23.638], [3.798, 2.544, 22.139], [4.054, 2.642, 20.059], [8.325, 2.116, 17.249], [8.309, 9.611, 17.599], [6.75, 9.312, 16.435], [9.153, 6.09, 20.108], [6.46, 4.292, 23.245], [10.336, 2.735, 16.792], [9.056, 9.548, 22.158], [2.689, 7.796, 21.862], [8.069, 4.524, 19.377], [10.339, 0.737, 18.01], [1.016, 9.013, 15.801], [2.691, 0.615, 18.448], [10.48, 1.141, 13.604], [0.71, 4.142, 19.916], [2.336, 9.654, 14.847], [4.348, 9.408, 19.976], [6.36, 0.619, 18.587], [6.313, 4.064, 15.78], [6.425, 3.452, 18.663], [5.113, 8.02, 13.878], [1.175, 2.481, 19.907], [10.343, 1.167, 15.395], [0.729, 2.493, 12.922], [4.394, 2.018, 17.427], [7.601, 3.167, 13.544], [9.726, 5.587, 17.155], [1.458, 6.525, 10.339], [7.82, 10.12, 13.529], [8.674, 2.564, 20.027], [5.264, 6.784, 12.659]]}, "structure_after_r2SCAN": {"cell_angstrom": [10.5, 10.5, 29.0], "elements": "O Si O O O O O O Si Si O O O Si O O O Si O O Si O O O Si Si O Si Si Si Si O O O O O O Si Si O Si O Si O O O O O Si Si O O O Si O O O Si O O Si O Si O O Si Si O O O O O Hf O O O Hf O O O O O O O O O Hf O Hf O O O O O O O Hf O O O O O Hf O Hf O O O Hf O Hf Hf Hf O O O Hf O Hf Hf O O O Hf Hf O Hf O Hf O O Hf O O O Hf O Hf Hf Hf O Hf O O O Al Al Al O O O O Al O O O O Pb Al Pb Al O O", "tags": "1100001100011111010100011011000110001000100101011100010010010101011010002121112222112222121221221112211112122222121211112112212221221111121221111111111111111111111", "positions_angstrom": [[9.27, 4.423, 12.57], [0.778, 1.156, 9.458], [7.84, 9.416, 5.788], [8.157, 5.403, 7.577], [1.144, 0.239, 6.035], [3.814, 4.537, 5.775], [7.342, 8.7, 10.09], [6.994, 0.9, 9.718], [5.002, 1.686, 6.31], [2.759, 5.348, 6.738], [5.724, 2.92, 5.564], [5.155, 1.515, 12.321], [5.106, 9.923, 10.525], [4.862, 10.435, 12.054], [6.931, 4.887, 11.648], [5.857, 0.512, 15.82], [7.448, 3.324, 9.086], [8.51, 5.261, 11.48], [1.737, 1.59, 8.157], [3.331, 10.16, 12.318], [8.158, 5.497, 5.95], [0.932, 2.723, 5.837], [3.029, 6.828, 6.156], [9.138, 5.038, 9.973], [8.542, 8.333, 11.127], [9.995, 9.21, 8.84], [9.902, 8.447, 10.236], [1.293, 3.102, 11.633], [6.322, 9.556, 6.354], [4.019, 7.942, 6.772], [8.679, 4.283, 8.628], [5.037, 5.757, 10.179], [8.537, 6.851, 11.698], [1.177, 5.092, 6.637], [6.14, 9.698, 7.972], [0.122, 8.522, 5.792], [2.817, 2.456, 11.451], [4.744, 5.787, 8.634], [5.435, 4.437, 6.019], [9.903, 0.354, 8.89], [5.416, 5.465, 11.74], [5.652, 0.36, 5.694], [0.051, 3.935, 6.414], [4.6, 4.184, 12.323], [9.838, 3.474, 7.809], [5.121, 2.852, 10.149], [8.956, 8.503, 7.828], [1.411, 0.081, 10.534], [1.832, 9.706, 11.861], [6.26, 2.251, 9.186], [4.578, 7.365, 8.208], [5.369, 8.294, 5.94], [9.338, 4.465, 5.461], [2.496, 1.389, 17.01], [8.583, 6.984, 5.55], [2.973, 9.179, 6.681], [0.479, 2.499, 10.298], [1.333, 9.26, 6.638], [5.412, 1.902, 7.855], [1.444, 4.686, 11.61], [9.041, 8.372, 6.206], [5.854, 9.601, 13.119], [1.845, 1.586, 6.537], [8.595, 9.341, 12.314], [5.596, 4.886, 7.581], [4.372, 2.762, 11.58], [6.404, 9.894, 9.551], [3.397, 1.702, 6.127], [1.024, 10.174, 13.276], [3.217, 5.222, 8.32], [0.969, 8.95, 8.195], [6.674, 5.241, 5.32], [5.998, 7.719, 23.205], [8.848, 9.822, 20.021], [9.954, 5.98, 23.578], [0.907, 5.686, 19.708], [5.922, 2.288, 16.775], [1.79, 8.135, 11.694], [1.896, 9.476, 23.626], [4.7, 9.468, 23.575], [2.214, 4.221, 21.802], [9.995, 4.232, 21.615], [7.516, 5.474, 17.44], [9.601, 4.156, 18.386], [1.896, 5.97, 23.62], [7.47, 0.722, 21.814], [5.996, 0.719, 23.202], [7.142, 9.472, 23.631], [4.782, 7.46, 19.54], [10.001, 0.723, 21.618], [8.556, 1.158, 13.33], [9.946, 2.483, 23.569], [2.22, 0.721, 21.81], [3.443, 8.529, 14.495], [4.751, 7.713, 21.617], [7.473, 7.726, 21.821], [0.496, 0.41, 19.708], [5.923, 7.464, 15.212], [2.528, 0.454, 15.732], [4.744, 4.218, 21.609], [1.89, 2.475, 23.62], [9.49, 4.234, 15.813], [4.38, 4.375, 19.369], [4.226, 5.398, 17.638], [5.752, 5.85, 16.55], [10.003, 7.737, 21.626], [5.568, 7.893, 17.749], [7.467, 4.227, 21.808], [3.334, 5.97, 22.092], [7.137, 2.472, 23.62], [8.585, 5.976, 22.105], [0.746, 4.224, 23.198], [-0.129, 7.289, 19.475], [4.749, 0.715, 21.614], [0.915, 8.98, 19.555], [4.699, 5.964, 23.57], [7.925, 0.704, 18.926], [9.836, 7.031, 17.558], [4.145, 0.747, 19.361], [9.631, 9.787, 16.318], [4.695, 2.471, 23.567], [1.434, 2.597, 16.92], [5.981, 5.729, 19.74], [0.752, 7.726, 23.208], [0.747, 0.725, 23.203], [3.445, 6.103, 20.006], [3.336, 9.472, 22.097], [7.142, 5.969, 23.629], [8.58, 2.476, 22.095], [8.04, 9.399, 15.044], [9.952, 9.484, 23.589], [3.331, 2.472, 22.091], [3.605, 2.566, 20.023], [7.915, 2.035, 17.204], [7.947, 9.552, 17.556], [6.407, 9.224, 16.386], [8.689, 6.021, 20.051], [5.992, 4.22, 23.197], [9.965, 2.593, 16.846], [8.589, 9.476, 22.109], [2.221, 7.724, 21.813], [7.601, 4.453, 19.326], [9.944, 0.669, 17.992], [0.678, 8.894, 15.704], [2.27, 0.554, 18.448], [10.348, 1.057, 13.592], [0.242, 4.092, 19.882], [2.067, 9.517, 14.833], [3.89, 9.329, 19.932], [5.96, 0.558, 18.62], [5.831, 4.002, 15.756], [5.974, 3.383, 18.611], [4.91, 7.986, 13.817], [0.707, 2.435, 19.832], [10.078, 1.065, 15.395], [0.645, 2.411, 12.935], [4.0, 1.93, 17.426], [7.958, 3.373, 13.912], [9.271, 5.463, 17.084], [1.381, 6.438, 10.359], [7.659, 10.138, 13.483], [8.229, 2.501, 19.979], [5.161, 6.771, 12.606]]}, "run_times": ["melt and quench of 2 cells with the learned potential PET-MAD, 64 runs (163 atoms): 2,264 to 5,360 s each on 4 vCPUs (AMD EPYC, Intel Xeon).", "r²SCAN relaxation, 128 runs (163 atoms): 98 to 851 s each on 16 vCPUs (AMD EPYC, Intel Xeon).", "HSE06 single point, 4 runs (163 atoms): 408 to 839 s each on 16 vCPUs (AMD EPYC, Intel Xeon)."]}